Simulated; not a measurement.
{"formula": "TiIr2Pt", "space_group": "P4/mmm", "property": "Mössbauer parameters", "of": {"nucleus": "193Ir"}, "method": {"name": "r²SCAN", "program": "dft", "known_error": "These runs use's own PAW data, which differ from the ground state's."}, "notes": ["Spin–orbit coupling is left out, which can move the gradients at and beside Ir and Pt. In our tests it moved some heavy elements' by next to nothing, and Bi's in Bi₂Se₃ by over half."], "values": {"sites": {"Ir": {"isomer_shift_mm_per_s": 0.46, "quadrupole_splitting_mm_per_s": 0.91, "Vzz_1e21_V_per_m2": 5.5, "asymmetry": 0.68, "Vzz_axis": "along c"}}}, "structure": {"cell": {"a": 3.891, "c": 3.819}, "sites": [["Ti", "1a", 0, 0, 0], ["Ir", "2e", 0, 0.5, 0.5], ["Pt", "1c", 0.5, 0.5, 0]], "relaxed_in": "r²SCAN", "starting_structure": "a calculated one from the Alexandria database"}, "ground_state": {"method": "r²SCAN", "program": "dft", "energy_above_hull_meV_per_atom": 1, "magnetic_order": "none"}, "notes_on_the_results": {"notes": ["The parameters are for atoms at rest. Velocities are for the γ ray of 73 keV. The splitting has the sign of eQVzz, for the ground level's tabulated quadrupole moment Q of +751 mb (Stone, IAEA, INDC(NDS)-0833, 2021).", "By Löwdin's projections in the DFT code, Ir's d orbitals hold 7.95 electrons, and dxy + dx²−y² − (dxz + dyz)/2 − dz² is −0.05, with z along the axis of Vzz. These counts move charge from anions to cations, so they compare only between sites with like neighbours, and to about 0.03 electron. A positive imbalance makes Vzz more positive, but uneven p orbitals, which aren't counted, often outweigh it.", "The isomer shift is against Ir metal, from the density at the nucleus by a straight line that is fitted to the measured shifts of 7 sites. So few sites make the known error itself unsure, and five of them are complex ions, which we calculated in salts of our own choice."]}, "run_times": {"this_property": ["r²SCAN single point with electric field gradients (4 atoms, 16,800 k-points): 38 s on 4 vCPUs (Intel Xeon).", "r²SCAN single point with electric field gradients on a coarser k-mesh as a check (4 atoms, 6,750 k-points): 74 s on 4 vCPUs (Intel Xeon).", "r²SCAN single point (4 atoms, 3,456 k-points): 20 s on 4 vCPUs (AMD EPYC).", "Together these used 8.8 vCPU-minutes."]}}